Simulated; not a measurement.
{"formula": "RbPHS3", "space_group": "C2/m", "property": "effective masses", "method": {"name": "r²SCAN without spin–orbit coupling or phonons, as the bare bands' conductivity masses, averaged over each edge's carriers at 300 K", "program": "The DFT code and BoltzTraP2 26.3.1", "known_error": "In our tests against HSE06 with spin–orbit coupling, r²SCAN's mean masses were 8% off for the electrons of 12 semiconductors and 13% off for the holes of nine, which were mostly too light."}, "notes": ["A carrier's mass is the harmonic mean over directions.", "The distance to the next band is the least at one k-point, among the states within 0.1 eV of the edge.", "Coordinates of k are in the reciprocal axes of the conventional cell.", "The remaining notes are on the crystal's structure and ground state.", "The gap in r²SCAN is typically 20 to 30% too narrow, by our tests."], "structure": {"cell": {"a": 12.401, "b": 7.127, "c": 6.65, "beta": 103.97}, "sites": [["Rb", "4i", 0.1966, 0, 0.6951], ["P", "4i", 0.4721, 0, 0.3249], ["H", "4g", 0, 0.2741, 0], ["S", "4i", 0.3077, 0, 0.2341], ["S", "8j", 0.0476, 0.2618, 0.2523]], "relaxed_in": "r²SCAN", "starting_structure": "a calculated one from the Alexandria database"}, "values": {"electron_mass_mₑ": 0.54, "electron_masses_by_direction_mₑ": {"along b": 0.36, "at 11° from a": 0.47, "at 11° from the normal to the ab plane": 1.5}, "electron_density_of_states_mass_mₑ": 0.61, "effective_density_of_conduction_states_at_300_K_per_cm3": 1.2e+19, "conduction_bottom_at": "Γ", "distance_to_the_next_conduction_band_eV": 0.22, "hole_mass_mₑ": 1.3, "hole_masses_by_direction_mₑ": {"at 4° from a": 0.88, "along b": 0.92, "at 4° from the normal to the ab plane": 10}, "hole_density_of_states_mass_mₑ": 1.7, "effective_density_of_valence_states_at_300_K_per_cm3": 5.8e+19, "valence_top_at": "zone-boundary point k = (0, 0, 0.5)", "distance_to_the_next_valence_band_eV": 0.22}, "ground_state": {"method": "r²SCAN", "program": "dft", "energy_above_hull_meV_per_atom": 0, "magnetic_order": "none"}, "run_times": {"this_property": ["r²SCAN single point with band energies, 5 runs (12 atoms, 48 k-points): from 6 s (bands at 67 k-points) to 13 s (bands at 320 k-points) on 16 vCPUs (Intel Xeon), summing to 51 s.", "BoltzTraP2, band interpolation and Boltzmann transport (12 atoms, 5 bands, 543 irreducible k-points): 7 s on 4 vCPUs (AMD EPYC).", "Together these used 14 vCPU-minutes."]}}